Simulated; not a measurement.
{"formula": "Tb3InN", "space_group": "Pm-3m", "property": "Raman spectrum", "method": {"name": "harmonic modes at Γ, from force constants by perturbation theory in r²SCAN", "program": "Our DFT code, with our own scripts for the modes and their symmetries", "known_error": "In our tests on 8 metals, half of 23 measured Raman lines were met within 2.1%, but three were 13 to 15% off."}, "notes": ["The k-points can move a metal's low modes far: in our tests a denser mesh raised one by half in one metal, and made a large imaginary one real in another.", "Our tests of these vibrations against measurement had no crystal with a partly filled 4f shell in the core.", "The remaining notes are on the crystal's structure and ground state.", "Tb is calculated as trivalent, with its 4f electrons held in the core, so their moment and levels are left out. Its PAW file is pslibrary's, regenerated with an added f projector that was set by agreement with VASP."], "structure": {"cell": {"a": 4.825}, "sites": [["Tb", "3c", 0, 0.5, 0.5], ["In", "1a", 0, 0, 0], ["N", "1b", 0.5, 0.5, 0.5]], "relaxed_in": "r²SCAN", "starting_structure": "a measured one from the Crystallography Open Database"}, "values": {"lines_allowed_by_symmetry": 0, "strongest_line_cm-1": null, "strongest_line_percent_of_area": null, "strongest_line_efficiency_1e-9_per_cm_per_sr": 0, "total_efficiency_1e-9_per_cm_per_sr": 0, "lines": [], "optical_modes_by_where_symmetry_allows_them": {"infrared": "3T1u", "neither Raman nor infrared": "T2u"}}, "ground_state": {"method": "r²SCAN", "program": "our DFT code", "energy_above_hull_meV_per_atom": 0, "magnetic_order_without_4f_moments": "none"}, "repeats": [{"of": "the Raman spectrum", "report": ["Where the record gives no value, any figure that this repeat has for it isn't a value either.", "The force constants were calculated again, by displacements in VASP with r²SCAN, on the first calculation's structure, with no atom relaxed again. The highest mode lies at 394 cm⁻¹. There is no Raman line.", "The f projector that our DFT code uses for Tb was set by agreement with VASP, so the two codes aren't wholly independent here."]}], "notes_on_the_results": {"notes": ["There is no first-order Raman line. Weaker scattering by pairs of phonons isn't calculated.", "A separate calculation of its harmonic spectrum, by frozen waves, found no imaginary mode at its own wavevectors."]}, "run_times": {"this_property": ["Our DFT code, r²SCAN DFPT Γ-point phonons with their ground state (5 atoms, 864 k-points): 44 s on 16 vCPUs (AMD EPYC)."]}}